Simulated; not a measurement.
{"formula": "BaAg2NiF6", "space_group": "P2_1/c", "property": "effective masses", "method": {"name": "r²SCAN+U without spin–orbit coupling or phonons, as the bare bands' conductivity masses, averaged over each edge's carriers at 300 K", "program": "The DFT code and BoltzTraP2 26.3.1"}, "notes": ["A carrier's mass is the harmonic mean over directions.", "The distance to the next band is the least at one k-point, among the states within 0.1 eV of the edge.", "A density-of-states mass is that of one band with both spins which would hold as many carriers.", "The moments are held in their order, which a real crystal may have lost at 300 K. Another order, even of nearly the same energy, can halve or double a heavy mass.", "These masses can depend strongly on the U, and with the same U two codes differed by a quarter in one of our tests. Real carriers in such a crystal may hop as small polarons, which are left out.", "Coordinates of k are in the reciprocal axes of the conventional cell.", "The remaining notes are on the crystal's structure and ground state.", "In our tests on five chlorides and bromides, the gap in r²SCAN with a U was up to 1.5 eV too narrow. We have tested no fluoride, whose gap may be several eV too narrow.", "r²SCAN+U can choose the wrong magnetic order, or give one to a crystal that really has none."], "caution": "Some of these results are doubtful; see the notes after them.", "values": {"electron_mass_mₑ": 0.51, "electron_masses_by_direction_mₑ": {"along b": 0.49, "at 11° from [10−1]": 0.51, "at 24° from [101]": 0.54}, "electron_density_of_states_mass_mₑ": 0.4, "effective_density_of_conduction_states_at_300_K_per_cm3": 6.3e+18, "conduction_bottom_at": "Γ", "distance_to_the_next_conduction_band_of_its_spin_eV": 1.74, "distance_to_the_conduction_bottom_of_the_other_spin_eV": 0.02, "hole_mass_mₑ": 6.2, "hole_masses_by_direction_mₑ": {"along b": 3.4, "at 19° from a": 6.5, "at 19° from the normal to the ab plane": 33}, "hole_density_of_states_mass_mₑ": 4.9, "effective_density_of_valence_states_at_300_K_per_cm3": 2.7e+20, "valence_top_at": "zone-boundary point k = (0.5, 0, 0)", "distance_to_the_next_valence_band_of_its_spin_eV": 0.0, "distance_to_the_valence_top_of_the_other_spin_eV": 0.03}, "structure": {"cell": {"a": 5.847, "b": 6.128, "c": 10.158, "beta": 123.03}, "sites": [["Ag", "4e", 0.2766, 0.0671, 0.7528], ["Ba", "2a", 0, 0, 0], ["Ni", "2d", 0.5, 0, 0.5], ["F", "4e", 0.1511, 0.0819, 0.2907], ["F", "4e", 0.2903, 0.6601, 0.0697], ["F", "4e", 0.4413, 0.2234, 0.0861]], "relaxed_in": "r²SCAN+U (U = 2.4 eV on Ni)", "starting_structure": "a calculated one from the Alexandria database"}, "ground_state": {"method": "r²SCAN+U", "program": "dft", "energy_above_hull_meV_per_atom": 77, "magnetic_order": "ferromagnetic", "kind_of_order_is_decided_in_this_method": false}, "notes_on_the_results": {"notes": ["The remaining notes are on the crystal's structure and ground state.", "The magnetic order is undecided, since the lowest states are too close to rank with confidence."], "on_the_method": {"known_error": "We have no test on magnets or on bands as narrow as its holes', whose masses depend strongly on the functional and the U, and whose real carriers often hop as small polarons."}}, "run_times": {"this_property": ["r²SCAN+U single point with band energies, 5 runs (20 atoms, 126 k-points, spin-polarised): from 36 s (bands at 63 k-points) to 1.7 min (bands at 320 k-points) on 16 vCPUs (AMD EPYC), summing to 5.0 min.", "BoltzTraP2, band interpolation and Boltzmann transport (20 atoms, 17 bands, 515 irreducible k-points): 8 s on 4 vCPUs (Intel Xeon).", "Together these used 81 vCPU-minutes."]}}